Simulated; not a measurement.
{"formula": "KLiTmF5", "space_group": "P2_1/c", "property": "lattice thermal conductivity", "of": {"temperature_K": 300}, "method": {"name": "the phonons' Boltzmann equation with three-phonon, four-phonon and isotope scattering, and wave-like tunnelling between branches, on forces from r²SCAN", "program": "Our DFT code, phono3py 4.13 and FourPhonon 1.3, with our own scripts for the force constants", "known_error": "In our test of r²SCAN near 300 K on 44 crystals that are bonded in three dimensions, it lay typically 13% above single crystals' measured values and 50% above polycrystals', and one in ten was off by a factor of 2."}, "notes": ["The crystal is taken as perfectly ordered, and any mixing of its elements on one kind of site, as in a solid solution, would usually lower the conductivity, and greatly if their masses differ widely.", "The conductivity is a mean over directions, for the perfect lattice as it is at 0 K, whether or not that survives to this temperature.", "The force constants were fitted to the forces in 70 randomly displaced supercells, with Born charges found by perturbation theory in our DFT code with r²SCAN.", "The strongest bonds set the cubic forces' share, which says little of a loosely held atom.", "The carriers' medians are weighted by the heat that each mode carries, and that of the free path needn't be the product of the other two. These medians follow whichever modes still carry the heat, so more scattering can raise them.", "Branches are counted from the lowest at each wavevector.", "The phonons' mesh has 147 wavevectors, and a listed mode's share of the heat is that of all its equivalent wavevectors together. The modes nearest Γ also stand for the longer waves that the mesh misses, so their shares, and those of the lowest frequencies, depend on the mesh.", "Tunnelling between branches is in the conductivity, and is left out of the shares of the heat and of the medians.", "The 4f levels of Tm, which scatter phonons and hold heat in a real crystal, are left out.", "Wavevectors q are in the reciprocal axes of the conventional cell.", "Our tests of these vibrations against measurement had no crystal with a partly filled 4f shell in the core.", "The remaining notes are on the crystal's structure and ground state.", "Tm is calculated as trivalent, with its 4f electrons held in the core, so their moment and levels are left out. Its PAW file is pslibrary's, regenerated with an added f projector that was set by agreement with VASP.", "Tm's empty 4f level may really lie below the conduction band, and narrow the gap.", "The gap in r²SCAN is usually too narrow, unless a real 4f level lies inside it."], "values": {"conductivity_W_per_m_K": 2.2, "conductivity_by_axis_W_per_m_K": {"a": 2.4, "b": 1.6, "c": 2.5}, "principal_conductivities_W_per_m_K": [1.6, 2.4, 2.6], "isotopically_pure_conductivity_W_per_m_K": 2.2, "conductivity_in_100_nm_grains_W_per_m_K": 1.8, "conductivity_by_axis_within_one_100_nm_grain_W_per_m_K": {"a": 2.0, "b": 1.4, "c": 2.1}, "frequency_below_which_heat_is_carried_in_100_nm_grains_cm-1": {"50%": 54, "90%": 169}, "percent_of_heat_by_the_lowest_three_branches_in_100_nm_grains": 52, "lattice_thermal_diffusivity_mm2_per_s": 0.81, "isochoric_heat_capacity_MJ_per_m3_K": 2.72, "heat_carriers": {"median_free_path_nm": 17, "median_speed_km_per_s": 2.3, "median_lifetime_ps": 6.0, "percent_of_heat_capacity_that_carries_half_the_heat": 0.71}, "frequency_below_which_heat_is_carried_cm-1": {"50%": 48, "90%": 140}, "percent_of_heat_by_frequency_cm-1": {"0 to 25": 16, "25 to 50": 37, "50 to 75": 21, "75 to 100": 10, "100 to 125": 5, "125 to 150": 2, "150 to 175": 1, "175 to 200": 1, "200 to 225": 1, "225 to 250": 1, "over 250": 5}, "percent_of_heat_by_branch": {"1": 18, "2": 25, "3": 17, "4": 6, "5": 11, "6": 3, "7 to 96": 20}, "modes_that_carry_the_most_heat": [{"branch": 3, "at": "q = (1/7, 0, 0)", "equivalent_wavevectors": 2, "frequency_cm-1": 41, "speed_km_per_s": 5.1, "lifetime_ps": 14, "percent_of_heat": 4.5}, {"branch": 3, "at": "q = (0, 0, 1/7)", "equivalent_wavevectors": 2, "frequency_cm-1": 41, "speed_km_per_s": 4.9, "lifetime_ps": 12, "percent_of_heat": 3.8}, {"branch": 2, "at": "q = (0, 0, 1/7)", "equivalent_wavevectors": 2, "frequency_cm-1": 23, "speed_km_per_s": 2.8, "lifetime_ps": 30, "percent_of_heat": 3.1}, {"branch": 3, "at": "q = (1/7, 0, −1/7)", "equivalent_wavevectors": 2, "frequency_cm-1": 40, "speed_km_per_s": 4.1, "lifetime_ps": 13, "percent_of_heat": 3.0}, {"branch": 2, "at": "q = (1/7, 0, 0)", "equivalent_wavevectors": 2, "frequency_cm-1": 22, "speed_km_per_s": 2.7, "lifetime_ps": 28, "percent_of_heat": 2.7}, {"branch": 2, "at": "q = (1/7, 1/3, 0)", "equivalent_wavevectors": 4, "frequency_cm-1": 34, "speed_km_per_s": 2.5, "lifetime_ps": 14, "percent_of_heat": 2.4}, {"branch": 2, "at": "q = (1/7, 0, −1/7)", "equivalent_wavevectors": 2, "frequency_cm-1": 21, "speed_km_per_s": 2.4, "lifetime_ps": 31, "percent_of_heat": 2.3}, {"branch": 2, "at": "q = (0, 1/3, 1/7)", "equivalent_wavevectors": 4, "frequency_cm-1": 33, "speed_km_per_s": 2.4, "lifetime_ps": 13, "percent_of_heat": 2.1}], "heat_capacity_weighted_anharmonic_linewidth_percent_of_frequency": 3.9, "cubic_forces_at_classical_thermal_displacements_percent_of_harmonic": 21, "four_phonon_percent_of_heat_carrying_phonons_scattering": 8, "tunnelling_percent_of_conductivity": 22}, "structure": {"cell": {"a": 6.343, "b": 11.642, "c": 6.183, "beta": 113.72}, "sites": [["K", "4e", 0.0541, 0.1509, 0.0408], ["Li", "4e", 0.4395, 0.7462, 0.5393], ["Tm", "4e", 0.3177, 0.5023, 0.1804], ["F", "4e", 0.0448, 0.5098, 0.8272], ["F", "4e", 0.2744, 0.6928, 0.2225], ["F", "4e", 0.2912, 0.1733, 0.7783], ["F", "4e", 0.3349, 0.5298, 0.5488], ["F", "4e", 0.4644, 0.1041, 0.4652]], "relaxed_in": "r²SCAN", "starting_structure": "a calculated one from the Materials Project"}, "ground_state": {"method": "r²SCAN", "program": "our DFT code", "energy_above_hull_meV_per_atom": 0, "magnetic_order_without_4f_moments": "none"}, "notes_on_the_results": {"notes": ["The direction of the lowest principal value lies along b.", "The conductivity would be 8% higher without four-phonon scattering, and unchanged in the relaxation-time approximation.", "Our own correction for the longest sound waves, which phono3py's mesh samples poorly, gives 14% of the conductivity.", "The grains' walls are taken to scatter every phonon. The conductivity in grains includes 0.49 W/(m K) of tunnelling, which was calculated again with the walls' scattering added to the modes' widths. The values by axis within one grain include tunnelling.", "Tunnelling isn't calculated again for the mean values without four-phonon scattering and with one isotope of each element, but is held at 0.49 W/(m K).", "By the fitted force constants, the lowest optical mode at Γ is 47 cm⁻¹, moving the atoms mostly along a, with 65% of its kinetic energy on Tm and 25% on F; and the lowest mode of the waves that double the cell, at q = (0, 1/2, 0), is 31 cm⁻¹, moving the atoms mostly along a, with 58% of its kinetic energy on Tm, 29% on F and 11% on K. Under 40 cm⁻¹ the fit can be off by tens of cm⁻¹, and can hide a weak instability. A mode can be low because its atoms are heavy, so these shares needn't show which atom is held most loosely.", "A separate calculation of its harmonic spectrum, by frozen waves, found no imaginary mode at its own wavevectors."]}, "run_times": {"this_property": ["Drawing of randomly displaced supercells: 3 s on 4 vCPUs (AMD EPYC).", "Our DFT code, r²SCAN single point, 72 runs: from 9 s (96 atoms, 2 k-points) to 41 s (160 atoms, 6 k-points) on 16 vCPUs (AMD EPYC), summing to 21 min.", "Our DFT code, r²SCAN single point, 2 runs (128 atoms, 1 k-point): 22 s each on 4 vCPUs (AMD EPYC).", "Our DFT code, r²SCAN DFPT permittivity and Born charges with their ground state (32 atoms, 24 k-points): 2.5 min on 16 vCPUs (AMD EPYC).", "phono3py and FourPhonon, phonon Boltzmann transport with three-phonon scattering and randomly sampled four-phonon processes, after a fit of force constants to given forces (32 atoms, 147 three-phonon q-points): 16 min on 16 vCPUs (AMD EPYC).", "Together these used 11 vCPU-hours."]}}